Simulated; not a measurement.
{"formula": "La2Zr3Zn2", "space_group": "R3m", "property": "optical response and colour of a metal", "method": {"name": "r²SCAN", "program": "dft", "known_error": "In our tests on 21 metals, its reflectance near 633 nm missed the measured one by 4 percentage points in the median, but by 19 to 28 in copper, TiN and AuAl₂, and in an earlier test by 38 in VN."}, "notes": ["The spectrum is that of independent particles, without local fields or spin–orbit coupling. The free electrons' damping isn't calculated, but taken as 0.1 eV. The transitions between bands are smeared by 0.1 eV, and their lifetimes, which would smooth peaks and dips, are left out.", "A reflectance is a flat surface's at normal incidence, and the colour is that of its mirror reflection in daylight. They and ε are means over polarisations. The film is free-standing and has that mean ε, and the sunlight is AM1.5G. The sphere is far smaller than the wavelength, and a value for a range is a mean over photon energy.", "r²SCAN misplaces the f levels of La, so the transitions from or to them are unreliable.", "The lowest plasmon is taken as the first energy at which ε₁ rises through zero with an ε₂ under 2, or under 5 if that zero is sharp. The strongest peak of energy loss can lie far higher. Over 8 eV ε₁ often grazes zero, so the plasmon can be many eV wide, and another zero could have counted. Its energy hasn't been tested against measurement."], "structure": {"cell": {"a": 5.148, "c": 22.682}, "sites": [["La", "3a", 0, 0, 0], ["La", "3a", 0, 0, 0.4375], ["Zr", "3a", 0, 0, 0.181], ["Zr", "3a", 0, 0, 0.582], ["Zr", "3a", 0, 0, 0.8518], ["Zn", "3a", 0, 0, 0.2994], ["Zn", "3a", 0, 0, 0.7162]], "relaxed_in": "r²SCAN", "starting_structure": "a calculated one from the Open Quantum Materials Database"}, "values": {"unscreened_plasma_energy_of_free_electrons_eV": 1.9, "least_unscreened_plasma_energy_over_polarisations_eV": 1.21, "polarisation_of_plasmon_and_onset": "across c", "lowest_plasmon_eV": 12.93, "interband_onset_eV": null, "reflectance_percent": {"450 nm": 60, "550 nm": 61, "633 nm": 60, "650 nm": 60}, "permittivity_at_633_nm": {"ε1": -2.9, "ε2": 26}, "interband_ε2": {"0.5 eV": 95, "0.75 eV": 56, "1 eV": 41, "1.25 eV": 41, "1.5 eV": 35, "2 eV": 25, "3 eV": 15, "5 eV": 6.4}, "plasmonic_quality_−ε1/ε2_at_633_nm": 0.11, "colour_CIELAB": {"L*": 82, "a*": 0, "b*": 0, "C*": 0}, "sunlight_absorbed_by_an_opaque_piece_percent": 37, "daylight_through_a_10_nm_film_percent": 18, "width_of_hyperbolic_range_eV": 0.0, "absorption_of_a_small_sphere_in_water_um2_per_um3": {"400 to 700 nm": 13, "700 to 1350 nm": 3.9}, "mean_interband_ε2_from_800_to_2500_nm": 49}, "ground_state": {"method": "r²SCAN", "program": "dft", "energy_above_hull_meV_per_atom": 98, "magnetic_order": "none"}, "notes_on_the_results": {"notes": ["The free electrons' plasma energy is 1.90 eV (2.2 across c and 1.2 along c). The plasmon is given for light polarised across c, where the crystal conducts best. That polarisation's ε₁ first rises through zero at 0.10 eV, but with an ε₂ of 305 that is too damped to count as a plasmon. The lowest zero that is sharp, or has little loss, is the plasmon at 12.93 eV.", "For light polarised across c, the ε₂ of the transitions between bands is already over 1 at 0.3 eV, the lowest energy that is looked at, so no onset is given. A clear window, in which it stays under 1 just above the plasmon, is looked for only where the plasmon lies under 5 eV.", "The absorption of a small sphere of it in water has no strong, clear peak between 0.5 and 5 eV, but rises to 87 μm² per μm³ by 5 eV. The sphere's plasmon needs ε₁ near −3.5 and a small ε₂.", "From 0.44 eV to 1.55 eV, ε₁ is negative for one polarisation and positive for another. But to count as hyperbolic it has to be larger in size than ε₂ in both, and no such range is 0.05 eV wide. Within that stretch it comes nearest at 0.60 eV, where ε is −14 + 82i across c and 17 + 51i along c."]}, "run_times": {"this_property": ["r²SCAN single point with independent-particle optics (7 atoms, 392 k-points, 130 bands, k·p interpolation between the k-points): 1.8 min on 4 vCPUs (AMD EPYC)."]}}